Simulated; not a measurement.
{"formula": "ZnSnF6", "space_group": "Fm-3m", "property": "effective masses", "method": {"name": "r²SCAN without spin–orbit coupling or phonons, as the bare bands' conductivity masses, averaged over each edge's carriers at 300 K", "program": "The DFT code and BoltzTraP2 26.3.1", "known_error": "In our tests against HSE06 with spin–orbit coupling, r²SCAN's mean masses were 8% off for the electrons of 12 semiconductors and 13% off for the holes of nine, which were mostly too light."}, "notes": ["The distance to the next band is the least at one k-point, among the states within 0.1 eV of the edge.", "The remaining notes are on the crystal's structure and ground state.", "The gap of a halide in r²SCAN is typically 25 to 35% too narrow, by our tests."], "caution": "The crystal's structure or ground state is in some doubt; see the notes after the results.", "values": {"electron_mass_mₑ": 0.47, "electron_density_of_states_mass_mₑ": 0.46, "effective_density_of_conduction_states_at_300_K_per_cm3": 7.9e+18, "conduction_bottom_at": "Γ", "distance_to_the_next_conduction_band_eV": "over 5", "hole_mass_mₑ": 1.5, "hole_density_of_states_mass_mₑ": 9.1, "effective_density_of_valence_states_at_300_K_per_cm3": 6.9e+20, "valence_top_at": "Γ", "distance_to_the_next_valence_band_eV": 0.0}, "structure": {"cell": {"a": 7.951}, "sites": [["Zn", "4a", 0, 0, 0], ["Sn", "4b", 0.5, 0.5, 0.5], ["F", "24e", 0.2526, 0, 0]], "relaxed_in": "r²SCAN", "starting_structure": "a calculated one from the Open Quantum Materials Database"}, "ground_state": {"method": "r²SCAN", "program": "dft", "energy_above_hull_meV_per_atom": 22, "magnetic_order": "none"}, "notes_on_the_results": {"notes": ["Electrons, whose edge lies at Γ: 0.47 mₑ in all directions. Their density-of-states mass, with all bands and valleys, is 0.46 mₑ. At the edge's own wavevector, the next band lies 5.69 eV higher. Among the states within 0.1 eV of the edge, that vertical distance falls to about 5.58 eV.", "Two bands meet at the valence top, to within 5 meV.", "The remaining notes are on the crystal's structure and ground state.", "The crystal lies 22 meV per atom above another structure of this formula, one from the Materials Project in space group R-3."]}, "run_times": {"this_property": ["r²SCAN single point with band energies, 4 runs (8 atoms, 4×4×4 k-mesh): from 6 s (bands at 22 k-points) to 11 s (bands at 232 k-points) on 4 vCPUs (AMD EPYC), summing to 33 s.", "r²SCAN single point with band energies, 2 runs (8 atoms, 4×4×4 k-mesh, bands at 320 k-points): 6 to 8 s each on 16 vCPUs (AMD EPYC).", "BoltzTraP2, band interpolation and Boltzmann transport (8 atoms, 3 bands, 383 irreducible k-points): 15 s on 4 vCPUs (Intel Xeon).", "Together these used 6.9 vCPU-minutes."]}}